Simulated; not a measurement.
{"formula": "Tl2MnInO6", "space_group": "P1", "property": "relaxed structure and formation energy", "method": {"name": "r²SCAN", "program": "our DFT code", "known_error": "On oxides and halides in our tests, it missed measured formation enthalpies by 0.07 eV per atom and volumes by 1% on average. Its competing phases and elements may have used any of our builds. Put on one zero, their energies agreed within 0.13 meV per atom in nine of ten, but about one magnetic run in fifty ended in another state."}, "notes": ["A learned potential took the relaxation's first steps, and DFT finished it. No distortion of lower symmetry was looked for, except any that an order of spins or orbitals brings, so the crystal may be unstable against one.", "The values with spin–orbit coupling rest on a further run, with no atom moved and the spins started along c. All the others leave it out. In our tests on six compounds, our DFT code and VASP differed by 0.01 eV per atom on average in the coupling's effect on the formation energy.", "The hull is built from a list of measured and predicted phases of these elements, in the same method. Most of those were relaxed by a learned potential and then loosely by DFT, which in a few left the potential's cell as it was.", "In our tests the cohesive energies of 22 transition metals missed by 0.4 eV per atom on average, and a compound carries its elements' errors in proportion.", "Without spin–orbit coupling, which lowers free atoms of Tl, Pb, Bi and Po, the cohesive energy is too high.", "A label such as Tl1 counts that element's sites, in the structure's order.", "Our list of phases has no other structure of this formula, so none was compared.", "Without a U, r²SCAN can turn an insulating oxide or halide with moments into a metal.", "r²SCAN can give a metal moments that are too large, or that the real one lacks, and can choose the wrong order."], "caution": "Some of these results are doubtful; see the notes after them.", "values": {"formation_energy_eV_per_atom": -1.33, "energy_above_hull_meV_per_atom": 92, "cohesive_energy_eV_per_atom": 4.01, "band_gap_eV": 0.0, "states_at_fermi_level_per_eV_per_atom": 0.06, "unenhanced_sommerfeld_coefficient_mJ_per_K2_per_mol_of_atoms": 0.15, "density_g_per_cm3": 8.87, "volume_Å3_per_atom": 12.63, "magnetic_order": "antiferromagnetic", "kind_of_order_is_decided_in_this_method": false, "net_moment_μB_per_formula_unit": 0.0, "formation_energy_with_spin_orbit_eV_per_atom": -1.311, "band_gap_with_spin_orbit_eV": 0.0, "states_at_fermi_level_with_spin_orbit_per_eV_per_atom": 0.06, "dimensions_of_bonding": 3, "is_polar": true, "nearest_neighbours_Å": {"Mn–O": 1.91, "In–O": 2.11, "Tl–O": 2.15}, "neighbours": {"Tl1 and Tl2": "6 O at 2.15 to 2.67 Å", "Mn": "6 O at 1.91 to 2.24 Å [MnO₆ octahedron, uneven bonds, angles 82 to 99°]", "In": "6 O at 2.11 to 2.25 Å [InO₆ octahedron, angles 81 to 101°]", "O1, O3 and O4": "1 Mn at 1.91 to 1.98 Å, 1 In at 2.14 to 2.22 Å and 2 Tl (1 at 2.19 to 2.21 and 1 at 2.45 to 2.67 Å)", "O2": "1 Mn at 1.94 Å, 2 Tl at 2.21 and 2.43 Å and 1 In at 2.25 Å", "O5 and O6": "1 In at 2.11 to 2.18 Å, 2 Tl at 2.15 to 2.39 Å and 1 Mn at 2.20 to 2.24 Å"}, "shortest_distances_of_other_pairs_Å": {"Tl–Mn": 3.19, "Tl–In": 3.22, "Tl–Tl": 3.85, "Mn–In": 3.87}, "lowest_mixture_of_other_formulas": [{"formula": "Tl2O3", "space_group": "Ia-3", "share_of_atoms": 0.375, "formation_energy_eV_per_atom": -0.783, "structure_is_from": "the Materials Project"}, {"formula": "TlMn6O12", "space_group": "I4/m", "share_of_atoms": 0.317, "formation_energy_eV_per_atom": -1.968, "structure_is_by_analogy": true}, {"formula": "In2O3", "space_group": "Ia-3", "share_of_atoms": 0.25, "formation_energy_eV_per_atom": -1.851, "structure_is_from": "the Materials Project"}, {"formula": "Tl4O3", "space_group": "P2_1/m", "share_of_atoms": 0.058, "formation_energy_eV_per_atom": -0.727, "structure_is_from": "the Materials Project"}], "energy_above_that_mixture_meV_per_atom": 92}, "structure": {"cell": {"a": 5.444, "b": 5.528, "c": 5.618, "alpha": 61.73, "beta": 89.94, "gamma": 62.14}, "sites": [["Tl", "1a", 0, 0, 0], ["Tl", "1a", 0.4896, 0.0051, 0.5056], ["Mn", "1a", 0.2723, 0.4549, 0.8346], ["In", "1a", 0.7673, 0.4604, 0.3237], ["O", "1a", 0.0683, 0.3021, 0.1044], ["O", "1a", 0.1527, 0.31, 0.629], ["O", "1a", 0.392, 0.5464, 0.0928], ["O", "1a", 0.5181, 0.5528, 0.6165], ["O", "1a", 0.6463, 0.9481, 0.128], ["O", "1a", 0.8988, 0.9574, 0.6187]], "relaxed_in": "r²SCAN", "before_relaxation": {"source": "a calculated one from the Alexandria database", "space_group": "P1", "cell": {"a": 5.522, "b": 5.606, "c": 5.736, "alpha": 61.95, "beta": 89.88, "gamma": 62.11}, "sites": [["Tl", "1a", 0, 0, 0], ["Tl", "1a", 0.4925, 0.0028, 0.5082], ["Mn", "1a", 0.2784, 0.4459, 0.8475], ["In", "1a", 0.7721, 0.4528, 0.3345], ["O", "1a", 0.0745, 0.2889, 0.119], ["O", "1a", 0.1602, 0.296, 0.6425], ["O", "1a", 0.3947, 0.537, 0.1103], ["O", "1a", 0.5322, 0.5419, 0.6337], ["O", "1a", 0.6561, 0.9359, 0.1436], ["O", "1a", 0.9009, 0.9533, 0.629]]}}, "notes_on_the_results": {"notes": ["The states at the Fermi level are averaged over about 0.1 eV. Its bands overlap so little that this average may be what gives it most of them, so they and the Sommerfeld coefficient are only rough.", "Through its 6 O, Tl1 shares a face with 1 In, edges with 3 Mn, and corners with 6 Tl (Tl–O–Tl 112 to 122°) and 3 In. Through its 6 O, Tl2 shares a face with 1 Mn, edges with 3 In, and corners with 6 Tl (Tl–O–Tl 112 to 122°) and 3 Mn. Through its 6 O, Mn shares a face with 1 Tl, edges with 3 Tl, and corners with 3 Tl and 6 In. Through its 6 O, In shares a face with 1 Tl, edges with 3 Tl, and corners with 3 Tl and 6 Mn.", "The formation energy is relative to hcp Tl, antiferromagnetic δ-Mn (lower in r²SCAN than its usual form), tetragonal In and O₂ molecules.", "The magnetic order is undecided, since the lowest states are too close to rank with confidence.", "Any gap is under 0.05 eV, as the valence and conduction bands touch or nearly do.", "With spin–orbit coupling it has no gap, as the valence and conduction bands overlap by at least 0.02 eV. Without it there is none, as they touch."]}, "run_times": {"relaxation_and_ground_state": ["The learned potential PET-OMat, first guess at the structure, which DFT may not use (10 atoms): 7 s on 4 vCPUs (AMD EPYC).", "Our DFT code, r²SCAN single point (10 atoms, 80 k-points, spin-polarised): 29 s on 4 vCPUs (Intel Xeon).", "Our DFT code, r²SCAN single point, 14 runs (spin-polarised): from 8 s (20 atoms, 108 k-points, light settings) to 3.2 min (20 atoms, 405 k-points) on 16 vCPUs, summing to 7.0 min.", "Our DFT code, r²SCAN relaxation (10 atoms, 7×7×7 k-mesh, spin-polarised, 7 steps): 23 s on 16 vCPUs (AMD EPYC).", "Our DFT code, r²SCAN single point with band energies, 3 runs (20 atoms, 405 k-points, spin-polarised): from 33 s (bands at 30 k-points) to 2.2 min (bands at 37 k-points) on 16 vCPUs, summing to 3.9 min.", "Our DFT code, r²SCAN single point with density of states (20 atoms, 90 k-points, 720-point k-mesh for the density of states, spin-polarised): 74 s on 16 vCPUs (AMD EPYC).", "Our DFT code, r²SCAN+SOC single point with density of states (20 atoms, 90 k-points, 720-point k-mesh for the density of states): 18 min on 16 vCPUs (Intel Xeon).", "Our DFT code, r²SCAN+SOC single point with band energies (20 atoms, 90 k-points, bands at 15 k-points): 26 s on 16 vCPUs (AMD EPYC).", "Together these used 8.4 vCPU-hours."]}}